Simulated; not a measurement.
{"formula": "Hf3Fe2Zn3", "space_group": "P-62m", "property": "orbital make-up of the electronic states", "method": {"name": "r²SCAN, with Löwdin's projections of the states", "program": "our DFT code", "known_error": "In our tests on 61 crystals, our DFT code and VASP agreed within 0.05 eV on a centre and 1 point on a share nine times in ten, but another choice of orbitals often changes a share by 10 to 60% of itself, and typically moves a centre by 0.1 eV, or by 0.3 for an early metal's d and 0.7 for a metal's p."}, "notes": ["Our DFT code projects the states on free atoms' orbitals, made orthogonal by Löwdin's method, and our own script averages over energy, so counts and shares are approximate.", "A shell's centre is the mean energy of the middle 80% of its filled states, over all its element's atoms, and its marks are the means around their 10% and 90% points. Its count includes its share of the bonds, so a formally empty shell has one too.", "In our tests against measurement (in arXiv:1505.05245 and arXiv:2007.11150), r²SCAN put the d states of Zn and Cd 1.6 to 3.2 eV too high.", "Energies are from the Fermi level, and states are counted down to −12 eV, or −17 for Hf 5d and Zn 3d. A shell may have gaps between its marks, so its centre is a mean and needn't be a level. Weight in a distant band can pull a mark far out, and the centre too.", "Densities of states are of both spins, and are converged to about 5%, except beside narrow peaks and in dips. Those at the Fermi level are averaged over about 0.1 eV, so beside a steep edge they take in its tail.", "The rest of the states lies in shells that aren't named, such as most elements' outer s, or in no orbital, as between the atoms. Most metals' empty p shells aren't projected on, so their neighbours' counts and shares take in part of that weight.", "These states are calculated without spin–orbit coupling, which would split Hf 5d.", "The remaining notes are on the crystal's structure and ground state.", "r²SCAN puts the magnetic metals Cr, Fe and Co too low in energy beside many of their compounds, so one that has been made can seem unstable, most of all where that element is among its competing phases.", "r²SCAN can give a metal moments that are too large, or that the real one lacks, and can choose the wrong order."], "values": {"filled_shells": {"Hf 5d": {"electrons_per_atom": 3.4, "centre_eV": -2.32, "lower_mark_eV": -5.3, "upper_mark_eV": -0.5}, "Fe 3d": {"electrons_per_atom": 6.9, "centre_eV": -2.41, "lower_mark_eV": -3.8, "upper_mark_eV": -0.9}, "Zn 3d": {"electrons_per_atom": 9.9, "centre_eV": -7.46, "lower_mark_eV": -7.8, "upper_mark_eV": -7.2}}, "states_at_the_fermi_level_per_eV_per_atom": 0.54, "mean_states_per_eV_per_atom_in_ranges_from_the_fermi_level": {"−1.5 to 0 eV": 0.71, "−0.3 to 0 eV": 0.41, "0 to 0.3 eV": 0.85, "0 to 1.5 eV": 0.71}, "shares_at_the_fermi_level_percent": {"Hf 5d": 47, "Fe 3d": 29, "Zn 3d": 1, "the rest": 24}, "states_at_the_fermi_level_per_eV_per_atom_of_its_element": {"Hf 5d": 0.68, "Fe 3d": 0.62, "Zn 3d": 0.01}}, "structure": {"cell": {"a": 6.616, "c": 3.49}, "sites": [["Hf", "3f", 0.4094, 0, 0], ["Fe", "2d", "1/3", "2/3", 0.5], ["Zn", "3g", 0.7672, 0, 0.5]], "relaxed_in": "r²SCAN", "starting_structure": "a calculated one from the Alexandria database"}, "ground_state": {"method": "r²SCAN", "program": "our DFT code", "energy_above_hull_meV_per_atom": 142, "magnetic_order": "ferromagnetic"}, "notes_on_the_results": {"notes": ["Within 1.5 eV of the Fermi level the density of states, per eV and atom and averaged over about 0.1 eV, is highest (1.05) at the lower end of that range. Within 1.5 eV of the Fermi level it is lowest (0.41) at −0.15 eV."]}, "run_times": {"this_property": ["Our DFT code, r²SCAN single point with density of states (8 atoms, 360 k-points, 2,736-point k-mesh for the density of states, spin-polarised): 75 s on 16 vCPUs (AMD EPYC)."]}}